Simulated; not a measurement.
{"formula": "YUPt6", "space_group": "P4/mmm", "property": "plasma frequency and Fermi velocity", "method": {"name": "r²SCAN", "program": "The DFT code and BoltzTraP2 26.3.1", "known_error": "In our tests on 28 metals, its plasma frequencies missed the measured ones by 13% in the median and were mostly too high, most of all in the magnets Fe and FeSn, at 1.7 and 2.6 times the measured."}, "notes": ["BoltzTraP2 interpolated the bands from 864 irreducible k-points. The sums over the Fermi surface are at 300 K, without spin–orbit coupling. The plasma frequency is Drude's, unscreened. All electrons are taken to have one mean free path λ, which isn't calculated. Correlations that make electrons heavier are left out.", "In reality an actinide's 5f bands are much changed by spin–orbit coupling and by correlation, which are left out, so these figures are only a rough guide wherever those bands reach the Fermi level.", "These are the figures of the magnetic order that is given, and can change much with that order.", "The remaining notes are on the crystal's structure and ground state.", "A partly filled 5f shell has several states in r²SCAN, and a calculation can end in one that is up to 0.1 eV per atom above the lowest, with another gap and another ranking of the magnetic orders. In our tests, r²SCAN's volumes for metals with moments on uranium ran from 4% too small to 7% too large.", "DFT can miss strong correlation in the 5f bands of uranium, so the real states at the Fermi level may be quite different.", "r²SCAN can give a metal moments that are too large, or that the real one lacks, and can choose the wrong order."], "caution": "The crystal's structure or ground state is in some doubt; see the notes after the results.", "values": {"plasma_frequency_eV": 3.33, "rms_fermi_velocity_1e5_m_per_s": 3.32, "resistivity_times_mean_free_path_1e-16_ohm_m2": 21.0, "lowest_plasma_frequency_eV": 3.2, "highest_plasma_frequency_eV": 3.39, "resistivity_times_mean_free_path_along_best_axis_1e-16_ohm_m2": 18.4, "resistivity_times_mean_free_path_along_worst_axis_1e-16_ohm_m2": 29.0, "spin_polarisation_of_current_percent": -14}, "structure": {"cell": {"a": 4.121, "c": 8.234}, "sites": [["Y", "1a", 0, 0, 0], ["U", "1b", 0, 0, 0.5], ["Pt", "1c", 0.5, 0.5, 0], ["Pt", "1d", 0.5, 0.5, 0.5], ["Pt", "4i", 0, 0.5, 0.2522]], "relaxed_in": "r²SCAN", "starting_structure": "a calculated one from the Alexandria database"}, "ground_state": {"method": "r²SCAN", "program": "dft", "energy_above_hull_meV_per_atom": 0, "magnetic_order": "ferromagnetic", "kind_of_order_is_decided_in_this_method": false}, "notes_on_the_results": {"notes": ["The plasma frequency is 3.39 eV in the ab plane and 3.20 along c, with a root mean square of 3.33.", "The resistivity times λ is 18.4 × 10⁻¹⁶ Ω m² in the ab plane and 29.0 along c, with a harmonic mean of 21.0.", "The mean plasma frequency is 2.18 eV for the majority spin and 2.51 eV for the minority spin, which add in squares. In these sums the two spins have 0.54 and 0.13 states per eV and atom, with root-mean-square velocities of 2.42 and 5.81 × 10⁵ m/s. With one relaxation time, the current's spin polarisation is 14%, in favour of the minority spin.", "The remaining notes are on the crystal's structure and ground state.", "The ground state's moments on uranium are the spins alone, without the orbital moments that spin–orbit coupling brings. The real moments on uranium, and their order, may be quite different, and in many such metals they vanish.", "The magnetic order is undecided, since the states that were compared may fill their orbitals differently."]}, "run_times": {"this_property": ["r²SCAN single point with band energies, 8 runs (8 atoms, 576 k-points, spin-polarised): from 14 s (bands at 147 k-points) to 41 s (bands at 320 k-points) on 16 vCPUs (Intel Xeon), summing to 3.7 min.", "BoltzTraP2, band interpolation and Boltzmann transport, 4 runs (8 atoms, 14 bands): from 13 s (65 irreducible k-points) to 22 s (864 irreducible k-points) on 4 vCPUs (AMD EPYC), summing to 71 s.", "Together these used 64 vCPU-minutes."]}}